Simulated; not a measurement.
{"formula": "Ba4Au3Si20", "space_group": "Pm-3n", "property": "surface energy and work function", "of": {"face": "(1 1 0)", "terminations": ["BaAu, with Si at 0.58 Å beneath it as cut", "Si, with 2 Si at 0.40 Å beneath it as cut"]}, "method": {"name": "r²SCAN on a slab", "program": "dft", "known_error": "In our r²SCAN tests, work functions were 0.2 eV too low on average and up to 0.7 (37 faces of 16 crystals), and five elements' mean surface energies within 21% of measurement; compounds' are untested."}, "notes": ["The surface stress is rough: in our test on one face of a metal, it went from 0.8 to 1.9 N/m with the mesh and the thickness.", "The cut breaks 25.9 Ba–Si (3.53 to 4.04 Å), 5.2 Au–Si (2.47 Å), 5.2 Ba–Au (3.70 Å) and 2.6 Si–Si (2.40 Å) bonds per nm², for the two new faces together.", "The slab's two sides differ, so its energy and stress are their means, and any pair of numbers is in the order of the terminations.", "The slab is bare and stoichiometric. A learned potential (PET-OMat) chose its cut and starting positions, from which r²SCAN relaxed it, with its middle held. A reconstruction may have been missed, and no other thickness was tried.", "The values leave out spin–orbit coupling."], "values": {"mean_surface_energy_J_per_m2": 0.94, "work_function_eV": [3.62, 4.4], "mean_tensile_surface_stress_averaged_over_directions_N_per_m": -0.1, "outer_atoms_move_out_from_slab_middle_A": [{"Ba": -0.39, "Au": -0.46}, {"Si": 0.02}]}, "structure": {"cell": {"a": 10.456}, "sites": [["Ba", "2a", 0, 0, 0], ["Ba", "6c", 0.25, 0, 0.5], ["Au", "6d", 0.25, 0.5, 0], ["Si", "16i", 0.1837, 0.1837, 0.1837], ["Si", "24k", 0, 0.1172, 0.3049]], "relaxed_in": "r²SCAN", "starting_structure": "a calculated one from the Materials Project", "slab": {"atoms": 108, "thickness_A": 14.8, "surface_cell": {"a": 10.46, "b": 14.79, "gamma": 90.0}}}, "ground_state": {"method": "r²SCAN", "program": "dft", "energy_above_hull_meV_per_atom": 0, "magnetic_order": "none"}, "notes_on_the_results": {"notes": ["Another cut of this face gives 0.92 J/m²."]}, "run_times": {"this_property": ["The learned potential PET-OMat, first guess at the structure, which DFT may not use (54 atoms): 8 s on 4 vCPUs (Intel Xeon).", "The learned potential PET-OMat, screening and relaxations of candidate slabs, 4 runs: from 2.0 min (at most 112 atoms, 1 face) to 3.9 min (at most 200 atoms, 3 faces) on 16 vCPUs (AMD EPYC), summing to 12 min.", "r²SCAN relaxation in a fixed cell, 5 runs (cell with vacuum): from 72 s (54 atoms, 16 k-points, 5 steps) to 3.4 min (108 atoms, 12 k-points, 8 steps) on 16 vCPUs (AMD EPYC), summing to 11 min.", "r²SCAN single point, 7 runs: from 72 s (54 atoms, 176 k-points) to 3.2 min (108 atoms, 24 k-points, cell with vacuum) on 16 vCPUs (AMD EPYC), summing to 13 min.", "r²SCAN single point (54 atoms, 252 k-points): 5.3 min on 4 vCPUs (Intel Xeon Platinum 8124M).", "Together these used 10 vCPU-hours.", "These runs were for 5 cuts of its faces together."]}}